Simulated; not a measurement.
{"formula": "K2SrNi(NO2)6", "space_group": "Fm-3", "property": "magnetic ground state among collinear orders", "method": {"name": "r²SCAN+U (U = 2.4 eV on Ni)", "program": "dft", "known_error": "On oxides and halides with a U in our tests, it told rightly whether a magnet has a net moment or is an antiferromagnet in 158 of 184, missed measured ordered moments by 0.3 μB on average, and gave an order to 10 of 11 that really have none. Its competing phases and elements may have used any of our builds. Put on one zero, their energies agreed within 0.13 meV per atom in nine of ten, but about one magnetic run in fifty ended in another state."}, "notes": ["The moments are spins alone, and a site's is that within a sphere whose radius is about 0.4 of its atom's shortest bond.", "In our tests on oxides of divalent Mn or Ni, the gap in r²SCAN with a U was mostly too narrow, by up to 1.8 eV."], "caution": "Some of these results are doubtful; see the notes after them.", "values": {"magnetic_order": "ferromagnetic", "kind_of_order_is_decided_in_this_method": false, "net_moment_μB_per_formula_unit": 2.0, "magnetisation_T": 0.081, "site_moments_μB": {"Ni": 1.59, "N": 0.03}, "list_of_orders": [{"order": "spins opposed in 2/3 of the Ni–Ni pairs at 7.41 Å", "energy_meV_per_magnetic_atom": -0.1}, {"order": "spins opposed in half of the Ni–Ni pairs at 7.41 Å", "energy_meV_per_magnetic_atom": -0.1}, {"order": "parallel spins", "energy_meV_per_magnetic_atom": 0}, {"order": "no moments", "energy_meV_per_magnetic_atom": 2035}]}, "structure": {"cell": {"a": 10.48}, "sites": [["K", "8c", 0.25, 0.25, 0.25], ["Sr", "4a", 0, 0, 0], ["Ni", "4b", 0.5, 0.5, 0.5], ["N", "24e", 0.3014, 0, 0], ["O", "48h", 0, 0.1015, 0.2394]], "relaxed_in": "r²SCAN+U (U = 2.4 eV on Ni)", "starting_structure": "a measured one from the Crystallography Open Database"}, "ground_state": {"method": "r²SCAN+U", "program": "dft", "energy_above_hull_meV_per_atom": 111}, "notes_on_the_results": {"notes": ["By their coarse meshes of k-points, the list's energies can be several meV off.", "The magnetic order is undecided, since the lowest states are too close to rank with confidence. One of them has opposed spins and no net moment, and the values are for another. The spins lie 7.4 Å or more apart and hardly couple, so they would be paramagnetic at all but the lowest temperatures.", "No state is clearly lower than this one, of those found from four collinear starts. The list's distances and energies, per Ni, are from rougher runs with fewer k-points, on the structure relaxed from parallel spins. With the full k-points, and relaxed only where that promised a gain, the best other state lies 0.1 meV per Ni lower. That is so slight that parallel spins are shown by convention. The gap depends on the order: in r²SCAN+U and on the same k-points, another state, with opposed spins and no net moment, has a gap that is 0.06 eV wider. In the list, the state at +2035 is a metal."]}}